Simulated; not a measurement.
{"film": "amorphous In–W–Zn oxide (In:W:Zn = 3:1:2)", "defect": "an oxygen vacancy", "series": "Oxygen vacancies in amorphous In–W–Zn oxide (In:W:Zn = 3:1:2), from site to site", "method": "Plane-wave PAW DFT in our DFT code, at the one k-point (¼, ¼, ¼) and at the film's own fixed lattice. r²SCAN found the structures, with the middle of a smooth cutoff at 330 eV in the searches and then at 540 eV. HSE06, DD-PBE0 and HISS are single points at those structures, at 510 eV. DD-PBE0 has 1/ε∞ = 0.254 of exact exchange, by the film's calculated ε∞, and HISS is a double range-separated hybrid. An even number of electrons was relaxed without spin, and then tested for a lower magnetic state in r²SCAN, but in the hybrids' single points only at saddles with a narrow gap, and where W has about a fifth or more of r²SCAN's highest filled level. \"HSE06, relaxed\" is no single point, but has each structure converged again in HSE06. At each charge DFT relaxed starting structures about the site, and for a full shell that stayed there a learned potential proposed more. The lowest form at the site was taken, which needn't be the lowest in the cell. Where hops were searched, it then settled, step by step, into any lower minimum that it reaches with its electrons kept, either over less than 0.2 eV or, if that minimum is no hop away, by a way no higher than its lowest hop. Values are for the settled form unless they say otherwise. No search was made for single electrons on one or two W ions, which r²SCAN may not hold. A vacancy lies at that O site of the perfect film which is left over when all O are matched to those by the least movement, so it can move while trapped electrons stay on some of the same metals. An ionised one often settles at another site, and its main level then includes that move. Annealing, which wasn't done, would let an ionised one find lower sites and the glass close up further about it, and so raise its levels. Where no other start held two electrons, some moved metals or an O by 1 to 3 Å to make room for them, and how fast such a form arises is unknown. A formation energy has the Fermi level at the conduction edge, counts O from ½O₂ and H from ½H₂ at rest, and has Kumagai and Oba's correction for a charge's images. A level (q/q′) is the Fermi level at which those charges tie. Levels are counted from the same method's conduction edge in the perfect cell, with its atoms at rest, so a negative one is in the gap and a positive one in the band. That edge is at Γ, from a 2×2×2 mesh. Electrons that spread over more than a quarter of the atoms are the band's, and give no value. Atoms' shares and charges, lengths and harmonic wavenumbers are r²SCAN's. A free energy adds the ideal gas and three modes for each atom that comes or goes, and no other change in the film's vibrations or edges. To see whether the glass itself had relaxed, each full shell's form was undone, with any missing O put back in the best of up to 25 holes. A form one hop away wasn't, and may include such a gain. It's the end of one of the lowest few hops, and others may end lower. A metal counts as bonded to O and to H within 2.65 and 2.45 Å for In, 2.55 and 2.25 Å for W and 2.5 and 2.25 Å for Zn. A bond to O is broken or made if it passes that by 0.15 Å on both sides. Coordinates are in Å from the O, the vacant site, the H or the middle of two H.", "film's_making": "The film is modelled by 6 cubic and periodic cells of 155 atoms, with no surface and no hydrogen of their own. They're fully oxidised (In at +3, W at +6, Zn at +2), so no cation dopes them, and they have no carriers. A learned potential cooled each from a melt, at 30 K/ps from 1,900 to 700 K, at no pressure. Its cations began mixed at random, and cells so small can't show whether they would separate. r²SCAN relaxed the cells to zero pressure, though a cube keeps a shear stress, mostly of 1 to 2 GPa, and aged them: it put a vacancy (neutral, and +2) or a proton at each O, or a hydride beside each metal atom, relaxed, undid that and relaxed again, and kept forms that were over 0.04 eV lower with no O–O or metal–metal bond. A wider search can still find lower ones. A sputtered or ALD film isn't made so, and its structure may differ.", "known_errors": "A random sample of defects was repeated, across some tens of amorphous oxides of In or Sn with various other cations. At the same structures, 34 r²SCAN levels differed in VASP by 0.03 eV, and 70 formation energies by 0.05 (root mean squares; 2 and 4% of the gap). From each method's conduction edge, 136 levels lay on average 0.53 eV higher in r²SCAN than in the RPA with G₀W₀'s edge, and 0.38 higher in HSE06 (20 and 14% of G₀W₀'s gap). DD-PBE0's and HISS's differed from the RPA's by 2 and 4% of it (root mean squares), though their gaps are 19 and 23% wider. None of those was a one-electron level, or that of a hydroxyl's own search. The following tests are of the same methods in amorphous In–Ga–Zn oxides, and not in this film. At 34 sites r²SCAN's search was repeated with twice the effort and another seed. Of their 60 forms, 49 kept their energy within 0.05 eV. Seven came out lower, by up to 0.4 eV (about 30% of r²SCAN's gap), and four higher, by up to 0.75. Forms in five compositions were relaxed again in cells eight times as large, in r²SCAN at the lower cutoff and with no new search. Some bare vacancies then gave their electrons to the band, and fell by 0.4 to 1.5 eV (30% of r²SCAN's gap or more), so the small cell can hold forms that a film wouldn't. They were all three neutral ones whose filled level lay within 0.3 eV of the conduction edge, three of 13 from there to 0.7, and seven of nine at +1 within 0.6, but none of 13 deeper forms. With electrons kept at the defect, 39 levels moved by 0.05 eV (root mean square; 4% of that gap), and 81 formation energies by 0.06, but 20 others, in which more than five atoms move over 0.5 Å, by 0.18 (15%). Where the ionised vacancy barely stays at its site, how far it settles depends on the search. ", "lab_check": "Nothing that this method gives for defects in this film has been checked against measurements. Against six measured amorphous oxides with Sn or Mg, HSE06's gaps were on average 31% too narrow, and HISS's and DD-PBE0's 12 and 15% off (root mean squares). What follows is of the same method in oxides of In, Ga and Zn alone. We found no measured thermodynamic level or formation energy of this defect in an amorphous film, so those and their trends with composition are unchecked. In crystalline ZnO, each method makes the vacancy deep, with no stable +1 charge, as is observed. Its filled level's depth there was 32% (1.0 eV) less than its absorption peak's energy in HSE06, which misses our bar of 0.8 eV, and 9 to 11% less in DD-PBE0 and HISS. With no bar set, 53 neutral vacancies' filled levels in amorphous InGaZnO₄ were compared with the mean optical depths of states in two sorts of transistor, which were put down to vacancies only by comparison with DFT. On average HSE06's were 17 and 31% too shallow, DD-PBE0's 36 and 13% too deep, and HISS's within 15%. HSE06's gap of amorphous InGaZnO₄ is 21% under measured ones, and DD-PBE0's and HISS's are 8 to 9% over.", "cell": {"atoms": "In30 W10 Zn20 O95", "side_Å": 12.66, "film's_density_g/cm³": 6.67}, "site": "cell 4, site 76 (In2Zn2), an O that was chosen at random, apart from its cell's others", "that_O_in_the_perfect_film": {"its_metals_(and_how_many_O_each_has)": "Zn at 1.93 Å (4 O), Zn at 2.00 Å (4 O), In at 2.19 Å (5 O), In at 2.21 Å (5 O)", "Bader_charge_e": -1.28, "electron's_potential_energy_over_the_mean_at_O_eV": 0.13, "atoms_within_3.5_Å_xyz": "O 0.00 0.00 0.00; Zn -0.26 -1.15 1.53; Zn 1.68 0.84 -0.70; In -0.29 -1.04 -1.91; In -1.25 1.78 -0.43; O -0.93 0.98 -2.32; O 1.81 -0.77 -1.98; O 0.73 2.63 -1.05; O -2.23 -1.27 1.57; O 0.85 2.25 1.94; O -0.25 -2.98 -1.15; O -1.89 2.13 1.47; O 2.18 -0.41 2.42; O -0.28 0.08 3.28; O 0.72 -2.81 1.59"}, "cell's_gap_eV": {"r²SCAN": 1.72, "HSE06": 2.75, "DD-PBE0": 3.51, "HISS": 3.64, "HSE06, relaxed": 2.79}, "calculated_static_permittivity_in_the_correction": 18.7, "charges": [{"charge": "+2", "starting_structures": "28, of which 1 went to another place or bonding", "film's_change": {"furthest_move": "Zn by 1.82 Å", "move_over_0.5_Å": "3 Zn, 3 O and 2 In", "bonds_broken": "3 In–O and 2 Zn–O", "bonds_made": "4 In–O and 5 Zn–O"}, "atoms_within_3.5_Å_xyz": "O -0.99 0.78 -1.92; In -0.36 -1.19 -1.98; In -1.35 2.15 -0.44; O 1.70 -1.32 -1.74; O 0.94 2.00 1.81; O -2.16 -1.23 1.55; Zn 1.98 2.26 -0.02; O 0.52 3.07 -0.97; O -0.42 -3.07 -1.12; O -1.99 2.29 1.49; O 3.28 0.96 -0.15", "formation_energy_eV": {"r²SCAN": 3.27, "HSE06": 3.57, "DD-PBE0": 4.27, "HISS": 4.58, "HSE06, relaxed": 3.59}, "of_which_the_images'_correction_in_r²SCAN_eV": 0.2}, {"charge": "+1", "starting_structures": "4, of which 1 gave electrons to the conduction band", "trapped_electrons": {"of_the_highest_filled_level": "Zn with 3 O has 22% (and gains 0.32 e), In with 4 O has 19% (and gains 0.32 e)", "closest_of_those_metals": "Zn–In at 2.77 Å, against 3.43 in the perfect film"}, "film's_change": {"furthest_move": "Zn by 1.62 Å", "move_over_0.5_Å": "2 Zn, 1 In and 1 O", "bonds_broken": "1 In–O and 2 Zn–O", "bonds_made": "1 In–O and 3 Zn–O"}, "trapped_electrons'_Kohn–Sham_level_eV": {"r²SCAN": -1.07, "HSE06": -1.62, "DD-PBE0": -2.33, "HISS": -2.13, "HSE06, relaxed": -1.56}, "formation_energy_eV": {"r²SCAN": 4.2, "HSE06": 4.22, "DD-PBE0": 4.58, "HISS": 4.89, "HSE06, relaxed": 4.24}, "of_which_the_images'_correction_in_r²SCAN_eV": 0.08}, {"charge": "0", "starting_structures": "35, of which 6 gave electrons to the conduction band", "trapped_electrons": {"of_the_highest_filled_level": "Zn with 2 O has 24% (and gains 0.59 e), In with 4 O has 17% (and gains 0.53 e)", "closest_of_those_metals": "Zn–In at 2.56 Å, against 3.43 in the perfect film"}, "film's_change": {"furthest_move": "Zn by 1.63 Å", "move_over_0.5_Å": "2 Zn, 1 In and 2 O", "bonds_broken": "1 In–O and 3 Zn–O", "bonds_made": "1 In–O and 2 Zn–O"}, "atoms_within_3.5_Å_xyz": "Zn -0.42 -1.36 0.81; In -0.22 -0.95 -1.71; In -1.22 2.09 -0.46; O -0.75 1.15 -2.22; O 1.01 2.00 1.72; O 1.82 -1.02 -2.11; O -2.19 -1.30 1.64; Zn 2.10 2.32 -0.10; O -1.85 2.18 1.46; O 0.68 -2.78 1.54; O 0.63 3.12 -0.97; O -0.21 -3.14 -1.15; O -0.36 0.27 3.43", "trapped_electrons'_Kohn–Sham_level_eV": {"r²SCAN": -1.14, "HSE06": -1.7, "DD-PBE0": -2.41, "HISS": -2.17, "HSE06, relaxed": -1.72}, "formation_energy_eV": {"r²SCAN": 3.47, "HSE06": 3.28, "DD-PBE0": 3.3, "HISS": 3.66, "HSE06, relaxed": 3.29}, "a_lower_form_one_hop_away": {"hop": "the vacancy moves", "barrier_in_r²SCAN_eV": 1.53, "formation_energy_eV": {"r²SCAN": 2.87, "HSE06": 2.62, "DD-PBE0": 2.64, "HISS": 3.04, "HSE06, relaxed": 2.62}}}], "level_(+2/0)_from_the_conduction_edge_eV": {"r²SCAN": 0.1, "HSE06": -0.14, "DD-PBE0": -0.48, "HISS": -0.46, "HSE06, relaxed": -0.15}, "that_level_with_the_lower_forms_one_hop_away_eV": {"r²SCAN": -0.2, "HSE06": -0.47, "DD-PBE0": -0.81, "HISS": -0.77, "HSE06, relaxed": -0.49}, "stable_charge_at_the_conduction_edge,_before_any_hop": {"r²SCAN": "+2", "HSE06": "0", "DD-PBE0": "0", "HISS": "0", "HSE06, relaxed": "0"}, "those_methods_agree_on_it": false, "levels_with_every_charge_at_the_chosen_site_eV": {"(+2/+1)": {"r²SCAN": 0.93, "HSE06": 0.65, "DD-PBE0": 0.31, "HISS": 0.31, "HSE06, relaxed": 0.65}, "(+1/0)": {"r²SCAN": -0.73, "HSE06": -0.94, "DD-PBE0": -1.28, "HISS": -1.22, "HSE06, relaxed": -0.95}}, "correlation_energy_U_there,_the_second_electron's_level_less_the_first's_eV": {"r²SCAN": -1.66, "HSE06": -1.59, "DD-PBE0": -1.59, "HISS": -1.54, "HSE06, relaxed": -1.6}, "notes": ["In r²SCAN, the other charge is the stable one after that hop."], "note_on_the_runs": "A run of rough relaxations has up to four, with the time of all and the steps of the longest.", "run_times": ["rough r²SCAN relaxations of a search, in our DFT code, 43 runs (154 to 155 atoms): 100 to 3,308 s each on 4 vCPUs (AMD EPYC, Intel Xeon).", "relaxations with a learned potential, and not DFT, 2 runs (154 atoms): 6 to 8 s each on one shared H100.", "r²SCAN relaxation and single point, in our DFT code, 5 runs (154 to 155 atoms): 237 to 903 s each on 8 vCPUs (AMD EPYC, Intel Xeon).", "single points in HSE06, DD-PBE0, HISS, with the search for lower states, in our DFT code, 3 runs (154 to 155 atoms): 44 to 191 s each on one H100.", "HSE06 relaxation and single point, in our DFT code, 3 runs (154 to 155 atoms): 26 to 59 s each on one H100.", "single points in HSE06, DD-PBE0, HISS, with the search for lower states, in our DFT code (154 atoms): 659 s on 16 vCPUs (AMD EPYC).", "HSE06 relaxation and single point, in our DFT code (154 atoms): 483 s on 16 vCPUs (AMD EPYC).", "the molecule O₂ in each method, in our DFT code (2 atoms): 59 s on one H200.", "r²SCAN force constants by finite differences, in our DFT code (155 atoms): 156 s on 8 vCPUs (AMD EPYC).", "single points in r²SCAN, HSE06, DD-PBE0, HISS, with the search for lower states, in our DFT code (155 atoms): 113 s on one H100.", "single points in HSE06, with the search for lower states, in our DFT code (155 atoms): 47 s on one H100."]}